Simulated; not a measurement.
{"formula": "BaMnO3", "space_group": "P6_3/mmc", "property": "the band gap in the modified Becke–Johnson potential, a semilocal stand-in for a hybrid", "method": {"name": "the mBJ potential, starting from the crystal as relaxed in r²SCAN+U (U = 1.7 eV on Mn)", "program": "VASP 6.6.1", "run_in": "mBJ", "in_general": "Tran and Blaha's potential (2009) is made for gaps. It is self-consistent on the ground state's structure and magnetic order, without spin–orbit coupling. In our tests against measured gaps, it erred by 0.2 eV without bias for 29 common s–p semiconductors, where r²SCAN was 0.55 too low. mBJ averaged 0.7 too low for wide-gap insulators, 0.4 for empty d shells and 1.3 for copper(I). Open d shells can be far off. VASP gives the potential and its levels, and our own scripts find the band edges.", "caveats": ["The authors of mBJ fitted its two parameters to the measured band gaps of 23 solids, and this crystal may have been among them."]}, "structure": {"cell": {"a": 5.715, "c": 4.842}, "sites": [["Ba", "2c", "1/3", "2/3", 0.25], ["Mn", "2a", 0, 0, 0], ["O", "6h", 0.8517, 0.7034, 0.25]], "relaxed_in": "r²SCAN+U (U = 1.7 eV on Mn)", "starting_structure": "a calculated one from the Materials Project"}, "values": {"band_gap_in_mBJ_in_eV": 3.43, "excess_of_the_least_direct_gap_over_the_band_gap_in_mBJ_in_eV": 0}, "notes_on_the_results": {"notes": ["Band gap in mBJ, by VASP, on the structure and in the magnetic order that r²SCAN+U gave: 3.43 eV, direct. That is in the zone of the magnetic cell, which is twice as large as the crystal's primitive cell and folds its bands.", "The potential's strength c, which follows from the cell's mean of |∇ρ|/ρ, is 1.40. Becke and Johnson's own potential has c = 1.", "Band gap in r²SCAN+U itself, by our DFT code in the ground state: 2.75 eV, direct.", "Moments within atomic spheres in mBJ: Mn 2.35 μB (r²SCAN+U has 2.54)."]}, "run_times": {"this_calculation": ["VASP, mBJ ground state and band-edge search, including its r²SCAN start (20 atoms, 36 k-points, spin-polarised): 23 min on 16 vCPUs (AMD EPYC)."]}}